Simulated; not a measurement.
{"material": "amorphous Ge₄₄Se₂₈Te₂₈", "family": "infrared chalcogenide glasses", "design": {"base": "Ge", "second": "Te", "second_percent": 28, "third": "Se", "third_percent": 28, "fourth": null, "fourth_percent": 0}, "nominal_atomic_percent": {"Ge": 44.0, "Se": 28.0, "Te": 28.0}, "method": "One cell of this glass, which learned potentials quenched from the melt and DFT then relaxed. One cell's values scatter about the glass's. The melts were cooled under a load, which was chosen to bring six trial glasses near their measured densities. So fast a quench leaves more disorder than a real glass has, and the composition may really crystallise or unmix. VASP then calculated the cells in r²SCAN+rVV10 at one k-point, without spin. A cell counts as relaxed if no force is over 0.15 eV/Å. A learned potential proposes how the ions follow a strain or a field, and directions in which it slides are pinned. That can leave one cell's modulus a fifth too high. The moduli are Voigt's averages, an upper bound. Neighbours are counted within 0.4 Å of the sum of their covalent radii but not across four-membered rings, and their means are over the atoms. The mean bond length averages each kind of bond's median. The formation energy is from the elements' crystals and molecules, whose runs had their own cutoff and k-meshes, with no correction. The electrons' responses are plain r²SCAN's. The spectrum is of independent electrons on a finer mesh, with the empty bands raised by HSE06's shift. Tauc's line is fitted where α is 100,000 to 400,000 per cm. The index is at 1550 nm, from that spectrum alone. The index leaves out the defects' absorption, below the Tauc gap or under 0.25 eV in r²SCAN. A nearly gapless cell's index can be a fifth from the others'.", "check_against_measurements": {"summary": "Against measurements on chalcogenide films and glasses, this method's mean error, and its root-mean-square error in a change, were: density 3% low and 4% (32 cases, and 1 with no value); Young's modulus 14% low and 20% (32 cases); index 7% high and 11% (18 cases); dielectric constant κ 4% high and 24% (8 cases, and 2 with no value); Tauc gap 22% low and 29% (27 cases). Over amorphous materials of all sorts, they were 1% high and 2% for 50 bond lengths, and 1% high and 13% for 53 coordination numbers. Between like materials the Tauc gap did no better than predicting no change. There were too few cases to judge dielectric constant κ. No formation energy or thermal conductivity was compared.", "properties": {"density": {"bar": "met", "least_change_taken_as_resolved": "10%"}, "Young's modulus": {"bar": "missed, with an error in a change of 20%, against a bar of 13% and 44% for predicting no change", "least_change_taken_as_resolved": "22%"}, "refractive index": {"bar": "missed, with an error in a change of 11%, against a bar of 3.5% and 22% for predicting no change", "least_change_taken_as_resolved": "13%"}, "mean bond length": {"bar": "missed, with an error in a change of 2.7% among films, against a bar of 2% and 22% for predicting no change", "least_change_taken_as_resolved": "4%"}, "mean coordination number": {"bar": "missed, with an error in a change of 13% (15% among films), against a bar of 10% and 69% for predicting no change", "least_change_taken_as_resolved": "17%"}}, "failed": {"Tauc gap, between like materials": "an error in a change of 29%, against a bar of 9% and 24% for predicting no change"}}, "atoms_in_the_cell": {"Ge": 44, "Se": 28, "Te": 28}, "density_g_per_cm3": 5.089, "youngs_modulus_gpa": 28.085, "mean_coordination": 2.86, "mean_bond_length_angstrom": 2.593, "formation_energy_ev_per_atom": -0.044, "static_dielectric_constant": 24.01, "refractive_index": 4.032, "tauc_gap_ev": 0.615, "bulk_modulus_gpa": 21.178, "shear_modulus_gpa": 10.979, "electronic_dielectric_constant": 13.036, "hse06_gap_between_levels_at_gamma_ev": 0.635, "failures": [], "structure_from_the_learned_potential": {"cubic_cell_side_angstrom": 14.238, "positions_angstrom": {"Ge": [[9.743, 7.521, 11.449], [6.344, 7.282, 5.813], [12.974, 2.883, 6.635], [3.764, 6.271, 9.146], [3.3, 1.021, 4.439], [10.751, 5.406, 5.812], [1.326, 11.577, 12.75], [4.612, 14.216, 13.666], [10.837, 13.032, 10.076], [2.567, 8.212, 5.423], [11.337, 8.301, 9.007], [11.194, 0.079, 4.597], [10.222, 10.683, 9.395], [13.487, 3.389, 0.66], [6.019, 9.901, 2.519], [1.16, 13.617, 9.717], [13.875, 7.394, 1.031], [13.745, 9.775, 3.176], [11.568, 10.691, 3.846], [2.367, 10.397, 9.128], [3.901, 8.086, 14.193], [10.251, 1.022, 13.453], [10.684, 10.312, 13.153], [12.3, 13.845, 8.156], [2.161, 1.816, 2.39], [1.845, 1.214, 6.411], [5.919, 1.96, 1.911], [4.734, 11.714, 6.561], [5.886, 13.302, 10.318], [9.679, 2.971, 3.117], [4.906, 6.822, 2.808], [5.9, 7.92, 11.112], [10.724, 7.854, 5.59], [7.668, 6.824, 0.287], [8.482, 5.631, 8.264], [13.36, 2.745, 11.383], [5.02, 1.487, 10.385], [7.79, 0.84, 5.891], [12.135, 6.152, 11.604], [8.182, 11.742, 8.239], [3.607, 3.838, 8.708], [7.863, 13.661, 13.531], [1.462, 7.565, 11.435], [2.177, 12.44, 2.326]], "Se": [[4.795, 9.364, 5.656], [13.993, 0.864, 5.419], [1.252, 11.094, 4.079], [5.917, 12.275, 12.447], [13.849, 1.236, 9.437], [0.374, 2.043, 13.276], [2.815, 13.983, 7.998], [12.376, 4.218, 4.602], [3.146, 11.551, 0.371], [2.781, 9.831, 11.537], [10.161, 8.818, 3.483], [0.765, 0.001, 1.715], [5.842, 7.192, 8.616], [8.866, 0.616, 3.671], [6.351, 13.869, 1.333], [2.324, 13.686, 11.749], [3.647, 8.807, 2.354], [8.858, 10.002, 11.29], [7.089, 7.681, 3.295], [0.766, 3.728, 2.504], [0.083, 11.526, 9.425], [10.179, 7.894, 13.859], [3.952, 6.283, 11.513], [4.017, 13.123, 3.722], [5.057, 5.887, 0.648], [14.096, 7.413, 3.415], [3.837, 2.49, 0.808], [2.909, 2.647, 10.634]], "Te": [[13.045, 8.719, 11.255], [12.062, 5.63, 0.194], [5.557, 2.292, 4.512], [3.738, 5.723, 4.826], [10.602, 1.437, 7.102], [5.94, 2.758, 8.279], [13.407, 9.903, 0.584], [11.65, 1.705, 1.48], [7.39, 12.225, 5.749], [11.263, 5.26, 8.351], [0.109, 4.978, 10.511], [8.291, 4.57, 5.65], [6.447, 1.964, 12.479], [8.935, 11.252, 0.881], [11.132, 12.02, 6.026], [8.332, 14.128, 9.558], [6.668, 9.369, 14.127], [7.606, 5.912, 11.859], [11.335, 12.543, 2.057], [7.843, 3.476, 1.154], [10.792, 2.958, 11.668], [1.628, 6.429, 13.986], [5.726, 10.946, 9.053], [1.748, 7.67, 8.193], [11.822, 13.271, 12.468], [8.679, 8.291, 7.194], [1.774, 3.763, 6.887], [12.834, 8.797, 6.749]]}}, "structure_relaxed_by_dft": {"cubic_cell_side_angstrom": 14.31, "positions_angstrom": {"Ge": [[9.65, 7.576, 11.412], [6.531, 7.074, 5.9], [13.019, 2.864, 6.549], [3.789, 6.245, 9.269], [3.319, 0.967, 4.423], [10.877, 5.485, 5.756], [1.318, 11.633, 12.8], [4.721, 14.308, 13.704], [10.825, 13.136, 10.023], [2.629, 8.25, 5.618], [11.364, 8.399, 8.997], [11.222, 0.083, 4.457], [10.213, 10.755, 9.427], [13.619, 3.45, 0.681], [6.21, 9.919, 2.834], [1.135, 13.714, 9.741], [13.949, 7.381, 1.129], [13.77, 9.825, 3.248], [11.609, 10.833, 3.836], [2.312, 10.433, 9.253], [4.0, 8.392, 0.071], [10.227, 1.21, 13.43], [10.768, 10.409, 13.086], [12.337, 13.912, 8.068], [2.205, 1.757, 2.365], [1.852, 1.23, 6.412], [5.977, 1.969, 1.883], [4.634, 11.675, 6.579], [5.919, 13.344, 10.362], [9.789, 2.953, 3.098], [4.908, 6.845, 2.895], [5.694, 7.914, 11.398], [10.773, 7.958, 5.526], [7.794, 6.879, 0.374], [8.639, 5.673, 8.333], [13.488, 2.798, 11.417], [5.136, 1.469, 10.423], [7.787, 0.774, 5.792], [12.17, 6.262, 11.634], [8.137, 11.758, 8.146], [3.703, 3.819, 8.704], [8.041, 13.611, 13.586], [1.558, 7.438, 11.793], [2.174, 12.443, 2.32]], "Se": [[4.91, 9.291, 5.822], [14.062, 0.809, 5.461], [1.245, 11.135, 4.104], [6.014, 12.324, 12.523], [13.896, 1.26, 9.501], [0.382, 2.075, 13.333], [2.765, 13.984, 7.953], [12.384, 4.204, 4.48], [3.128, 11.511, 0.363], [2.77, 9.856, 11.644], [10.138, 8.99, 3.454], [0.815, 14.265, 1.632], [5.837, 7.312, 8.947], [8.887, 0.571, 3.544], [6.42, 13.935, 1.285], [2.396, 13.696, 11.72], [3.797, 8.952, 2.519], [8.808, 10.104, 11.328], [7.147, 7.576, 3.487], [0.779, 3.639, 2.583], [0.032, 11.635, 9.461], [10.245, 7.967, 13.796], [3.821, 6.122, 11.668], [4.028, 13.115, 3.708], [5.166, 6.067, 0.666], [14.062, 7.453, 3.518], [3.879, 2.546, 0.824], [2.998, 2.549, 10.608]], "Te": [[13.06, 8.808, 11.107], [12.143, 5.657, 0.204], [5.579, 2.28, 4.483], [3.621, 5.712, 4.811], [10.683, 1.492, 7.051], [6.079, 2.744, 8.329], [13.483, 9.889, 0.625], [11.721, 1.773, 1.385], [7.253, 12.276, 5.674], [11.371, 5.311, 8.328], [0.096, 5.072, 10.59], [8.378, 4.619, 5.752], [6.544, 1.945, 12.533], [9.101, 11.308, 0.902], [10.955, 12.174, 5.968], [8.317, 14.202, 9.459], [6.793, 9.501, 0.155], [7.521, 5.966, 12.115], [11.518, 12.662, 1.996], [7.833, 3.624, 1.249], [10.912, 3.043, 11.567], [1.785, 6.447, 0.089], [5.692, 11.007, 9.093], [1.768, 7.702, 8.343], [11.748, 13.448, 12.456], [8.684, 8.329, 7.128], [1.732, 3.772, 7.019], [12.863, 8.944, 6.712]]}}, "run_times": ["melt and quench on a learned NEP in LAMMPS, and an anneal on PET-MAD-S 1.6, 6 runs (100 atoms): 784 to 940 s each on 4 vCPUs (Intel Xeon).", "r²SCAN+rVV10 relaxation in VASP, 6 runs (100 atoms): 382 to 1,111 s each on 16 vCPUs (AMD EPYC, Intel Xeon).", "r²SCAN response to a field in VASP, 3 runs (100 atoms): 2,165 to 3,390 s each on 16 vCPUs (AMD EPYC).", "r²SCAN+rVV10 force constants in VASP, 3 runs (100 atoms): 439 to 622 s each on 16 vCPUs (AMD EPYC, Intel Xeon).", "r²SCAN+rVV10 elastic constants in VASP, 6 runs (100 atoms): 627 to 1,160 s each on 16 vCPUs (AMD EPYC, Intel Xeon).", "HSE06 levels in VASP, 4 runs (100 atoms): 150 to 228 s each on 16 vCPUs (AMD EPYC).", "r²SCAN optical spectrum in VASP, 4 runs (100 atoms): 465 to 1,171 s each on 16 vCPUs (AMD EPYC).", "r²SCAN response to a field in VASP, with no result: 66 s on 16 vCPUs (Intel Xeon)."]}